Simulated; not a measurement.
{"title": "Ligand exchange on a hydrogen-ended face, on Si(100)-(2×1), with one H on each dimer atom: Ta(NtBu)(NMe₂)₃ binds at Si–H and loses NMe₂ as HNMe₂", "sort": "ligand exchange on a hydrogen-ended face", "process": "Steps of this sort occur in a precursor's half-cycle of atomic layer deposition. These molecules and this surface are one of many combinations that were calculated for comparison, and need not be a working process.", "equation": "Si–H* + Ta(NtBu)(NMe₂)₃ → Si–Ta(NtBu)(NMe₂)₂* + HNMe₂", "notation": "A star marks what is bound to the surface. NtBu is tert-butylimido and NMe₂ is dimethylamido.", "surface": "Si(100)-(2×1), with one H on each dimer atom", "molecules": ["Ta(NtBu)(NMe₂)₃, (tert-butylimido)tris(dimethylamido)tantalum", "HNMe₂, dimethylamine"], "series": [{"series": "on several surfaces: Ta(NtBu)(NMe₂)₃ binds at X–H and loses NMe₂ as HNMe₂", "what_changes": "the surface", "here": "Si(100)-(2×1), with one H on each dimer atom"}, {"series": "on Si(100)-(2×1), with one H on each dimer atom: Ta(NtBu)L₃ binds at Si–H and loses L as HL", "what_changes": "the ligand L", "here": "NMe₂"}, {"series": "on Si(100)-(2×1), with one H on each dimer atom: a precursor of Ta binds at Si–H and loses NMe₂ as HNMe₂", "what_changes": "the rest of the precursor", "here": "Ta(NtBu)(NMe₂)₃"}], "method": {"slab": "The slab was cut from the bulk crystal, with 7 atomic layers and an H-capped back. The lowest 2 layers and their H are held. The cell has r²SCAN+rVV10's own lattice constants. This is the flat monohydride, whereas a wafer that was last cleaned in HF is rougher and richer in H. For this record DFT relaxed all but the 32 held atoms of the slab's 80 (Si₅₆H₂₄), in a periodic cell of 10.87 by 10.87 Å at 90° (1.18 nm²) that is 32.5 Å high. Any DFT that went into making the slab beforehand, as for its lattice constants, was done in our DFT code, another plane-wave PAW code.", "dft": "Plane-wave PAW DFT in VASP 6.6.1, with a cutoff of 500 eV, a 2×2 mesh of k-points shifted from Γ by 0.5 and 0.5 of a step, Gaussian smearing of 0.01 eV and a dipole correction. Each gas is one molecule in a box, at the same cutoff. The PAW datasets are VASP's C_GW_new, H_GW, N_GW_new, Si and Ta_sv_GW, whose projectors are applied in real space on slabs. Structures were converged on r²SCAN+rVV10's own forces, to 0.03 eV/Å unless a doubt says otherwise, by our optimiser, in which a learned potential only chooses the next point. Each energy is then a single point from a fresh start, with its total moment held at a whole number. Where a closed shell on a slab had orbitals that polarise easily, or a narrow gap, a start with opposed moments was tried too, and a triplet if that won, if the gap was narrow or, in r²SCAN+rVV10, if one atom had filled and empty levels close together. A molecule with a small gap was tried at other total moments. Other methods began from r²SCAN+rVV10's moments, and on a slab kept an open shell's total. The lowest state is given, and that search can miss a lower one. The values in HSE06-D3(BJ), rev-vdW-DF2 and RPBE are such single points on r²SCAN+rVV10's structures, and not those methods' own minima or saddles. RPBE has no dispersion term, so can put a state that dispersion binds, as it does a large adsorbed molecule, far too high. Short launches in RPBE start each run, seed its spins, and print the charges of r²SCAN+rVV10's orbitals, which they then hold still. Their energies and forces, of which VASP can warn, aren't used.", "search": "Paths were searched with the potential PET-MAD (PET-MAD-S 1.6, learned from r²SCAN without spin), with D3(BJ) added. From 2 choices of reacting atoms it relaxed 224 poses with the bonds half made, tried to climb from 34 of them to saddles, and drove the bonds from 20 other starts, and found 30 paths, repeats included. A second learned potential made 161 further searches for saddles and relaxed 200 poses of the adsorbed gas. 5 of the lowest paths were then tried in DFT. The record gives one that runs downhill from the gas if there is one, and otherwise the lowest, preferring those without side reactions. Each saddle has a negative curvature in DFT, and was followed down on both sides. A lower path, or another reaction altogether, may exist. Any barrier between the gas and the path's start wasn't searched for in DFT.", "zero_point_terms": "They are harmonic, from the vibrations of 19 atoms at and around the reacting bonds, with all the others held. Each is for r²SCAN+rVV10's own states, and needn't suit a method whose value is between others. None is given for a value whose free molecule isn't wholly among those atoms. DFT's are from central differences of 0.03 Å, which soften the turning of an X–H, so that a free H₂'s or HF's reads up to about 200i cm⁻¹. "}, "known_errors": ["This sort of step hasn't been checked against measurements. Where 17 of our saddles' energies from the gas were set against experiments, mostly for small molecules on silicon and metals, r²SCAN+rVV10 was off by 0.38 eV on average (70% of their mean size), and too low in 16. On the same structures the error was 0.30 eV (55%) in rev-vdW-DF2, 0.28 eV (51%) in RPBE. These checks, and any counts of repeated searches, are from calculations in our DFT code, another code. On our DFT code's structures for 81 cases, VASP's barriers and energies differed from that code's by a mean 0.016 eV in r²SCAN+rVV10 (1.4% of their mean size), by 0.009 eV or less in HSE06-D3(BJ) and RPBE (under 1%), and by 0.031 eV in rev-vdW-DF2 (3%). In the 38 quickest of 64 cases that were repeated whole, r²SCAN+rVV10's values differed by a median 0.013 eV (1%). But three of those searches ended with another path or site, and had values up to fourfold, or 1.5 eV, apart.", "In 97 random steps of this kind, searched with one potential, a second search with twice the tries found a path more than 0.1 eV lower, or one with no barrier, in 16, where barriers averaged 0.9 eV. Three slower ones hadn't ended, and neither search can find a mechanism that wasn't among its routes.", "In our DFT code, a finer k-mesh moved barriers and reaction energies by under 0.01 eV on average (under 1%), and by 0.17 eV at most.", "Energies are electronic ones, extrapolated to no smearing, with no zero-point, thermal or entropy terms and no spin–orbit coupling. They hold for this slab and coverage, and the slab's size wasn't varied for this case."], "doubts": ["Some of these results are doubtful; see the notes after them."], "reacting_bonds": {"site_and_mechanism": "at a SiH bonded to three Si, with that group's own hydrogen", "bonds_to_form": ["H79–N106", "Ta81–Si55"], "bonds_to_break": ["Si55–H79"], "bonds_free_to_break_or_stay": ["Ta81–N106"]}, "outcome": "One saddle was found on the path.", "values": [{"quantity": "barrier", "definition": "The energy of the saddle less that of the adsorbed complex. The path itself starts 0.04 eV above the latter, and no barrier between those two was calculated.", "eV": null}, {"quantity": "saddle's energy from the gas", "definition": "The energy of the saddle less that of the reactants apart. It's negative where the saddle lies below the gas's level.", "eV": null}, {"quantity": "reverse barrier", "definition": "The energy of the saddle less that of the path's end.", "eV": null}, {"quantity": "largest rise", "definition": "Each method's own largest rise from one state to a later one, between the reactants and the products, among the states that it calculated. In r²SCAN+rVV10 it's from the adsorbed complex to the saddle.", "eV": null}, {"quantity": "adsorption energy", "definition": "The energy of the adsorbed complex less that of the reactants apart. It's negative where the gas binds, before it reacts. Only places near the reacting sites were searched.", "eV": {"r²SCAN+rVV10": -0.75, "HSE06-D3(BJ)": -0.94, "rev-vdW-DF2": -0.75, "RPBE": 0.56}, "agreement": "The slab's 3 methods with dispersion agree on the sign, and span 0.19 eV, or 25% of r²SCAN+rVV10's value. RPBE, without dispersion, has the opposite sign to r²SCAN+rVV10."}, {"quantity": "reaction energy", "definition": "The energy of the products apart less that of the reactants apart. It's negative where the step releases energy. The surface after was relaxed from this path's end, and may not be in its lowest form.", "eV": {"r²SCAN+rVV10": -0.18, "HSE06-D3(BJ)": -0.53, "rev-vdW-DF2": -0.22, "RPBE": 0.61}, "agreement": "The slab's 3 methods with dispersion agree on the sign, and span 0.35 eV, or 194% of r²SCAN+rVV10's value. RPBE, without dispersion, has the opposite sign to r²SCAN+rVV10."}, {"quantity": "reaction energy before anything leaves", "definition": "The energy of the path's end less that of the reactants apart.", "eV": {"r²SCAN+rVV10": -0.34, "HSE06-D3(BJ)": -0.61, "rev-vdW-DF2": -0.34, "RPBE": 1.48}, "agreement": "The slab's 3 methods with dispersion agree on the sign, and span 0.27 eV, or 79% of r²SCAN+rVV10's value. RPBE, without dispersion, has the opposite sign to r²SCAN+rVV10."}, {"quantity": "desorption energy of what leaves", "definition": "The energy of the products apart less that of the path's end. It includes the surface's relaxation afterwards, and no barrier to it was searched for.", "eV": {"r²SCAN+rVV10": 0.16, "HSE06-D3(BJ)": 0.08, "rev-vdW-DF2": 0.12, "RPBE": -0.87}, "agreement": "The slab's 3 methods with dispersion agree on the sign, and span 0.08 eV, or 50% of r²SCAN+rVV10's value. RPBE, without dispersion, has the opposite sign to r²SCAN+rVV10.", "zero_point_term_to_add_eV": {"r²SCAN+rVV10": -0.07}}], "notes": ["A separate search over sites and conformers found no product of this equation alone that lies more than 0.05 eV below this path's.", "No rate is given, since the barrier or the vibrations that were calculated don't support one.", "HSE06-D3(BJ)'s exact exchange is on VASP's coarser grid (PRECFOCK = Fast). "], "states": {"about": "All of these are r²SCAN+rVV10's, unless a key names another method. An atom's number is its place in the cell, and a bonded neighbour is any atom within about 1.3 times the sum of the covalent radii, which at a saddle can be a mere contact. Energies count from the surface before the step, with any arriving gas far away. An imaginary wavenumber is from DFT's curvature along a direction that the optimiser's model gave, so its size is roughly a lower limit. Stiff vibrations are the harmonic ones above 1300 cm⁻¹, of the atoms around the reacting bonds alone. A slab's gap and edges are those of the whole thin slab at its k-points, surface states and underside included, so they aren't the material's own. Those points omit Γ, so they can overstate even the slab's gap, and serve only to compare states. Where a molecule has no bound empty level, its LUMO is a state of its box. The dipole is the whole cell's, and is positive where its positive end is on top. Bader's charges are left out where their basins were doubtful, and on a slab with covalent bonds between like atoms, where their signs can mislead. Hirshfeld's are on another scale, and are usually several times smaller. ", "in_order": [{"state": "the surface before the step", "is": "a minimum", "lengths_Å": {"Si55–H79": 1.49}, "stiff_vibrations_per_cm": [2154, 2161], "bonded_neighbours_Å": {"Si55": "H79 1.49, Si47 2.35, Si42 2.36, Si54 2.41", "H79": "Si55 1.49"}, "hirshfeld_charges_e": {"Si55": 0.07, "H79": -0.07}, "gap_eV": {"r²SCAN+rVV10": 1.69, "HSE06-D3(BJ)": 2.12}, "band_edges_from_the_vacuum_eV": {"r²SCAN+rVV10": {"highest_filled": -5.25, "lowest_empty": -3.56}, "HSE06-D3(BJ)": {"highest_filled": -5.51, "lowest_empty": -3.39}}, "dipole_e_Å": 0.04}, {"state": "the arriving gas", "is": "a molecule of TaC₁₀H₂₇N₄", "lengths_Å": {"Ta81–N106": 1.99}, "bonded_neighbours_Å": {"Ta81": "N86 1.79, N106 1.99, N115 1.99, N97 2.01", "N106": "C107 1.45, C105 1.45, Ta81 1.99"}, "hirshfeld_charges_e": {"N106": -0.23}, "homo_lumo_gap_eV": {"r²SCAN+rVV10": 4.18, "HSE06-D3(BJ)": 4.94}}, {"state": "the adsorbed complex", "is": "a minimum off the path, the lowest that was found with the gas whole, which may lie at another site", "energy_eV": -0.75, "lengths_Å": {"Ta81–N106": 2.0, "H92–H80": 2.24, "H118–H78": 2.26}, "bonded_neighbours_Å": {"H78": "Si54 1.49", "H80": "Si56 1.49", "Ta81": "N86 1.78, N97 2.00, N115 2.00, N106 2.00", "H92": "C84 1.09", "N106": "C107 1.44, C105 1.45, Ta81 2.00", "H118": "C114 1.10"}, "hirshfeld_charges_e": {"H78": -0.07, "H80": -0.06, "H92": 0.03, "N106": -0.23, "H118": 0.03}, "gap_eV": {"r²SCAN+rVV10": 1.35, "HSE06-D3(BJ)": 2.11}, "dipole_e_Å": 0.22}, {"state": "the path's start", "is": "a minimum", "energy_eV": -0.71, "lengths_Å": {"H79–N106": 2.62, "Ta81–Si55": 4.82, "Si55–H79": 1.49, "Ta81–N106": 2.0}}, {"state": "the saddle", "is": "a saddle", "energy_eV": 0.04, "lengths_Å": {"H79–N106": 1.07, "Ta81–Si55": 4.03, "Si55–H79": 2.21, "Ta81–N106": 2.21}, "angles_deg": {"Si55–H79–N106": 166, "Ta81–N106–H79": 100, "H79–Si55–Ta81": 37, "N106–Ta81–Si55": 54}, "bonded_neighbours_Å": {"Si55": "Si47 2.38, Si42 2.39, Si54 2.41", "H79": "N106 1.07", "Ta81": "N86 1.76, N97 1.97, N115 1.98, N106 2.21", "N106": "H79 1.07, C107 1.47, C105 1.48, Ta81 2.21"}, "hirshfeld_charges_e": {"Si55": -0.11, "H79": 0.04, "N106": -0.13}, "gap_eV": {"r²SCAN+rVV10": 1.54, "HSE06-D3(BJ)": 1.95}, "dipole_e_Å": 1.33}, {"state": "the path's end", "is": "a minimum", "energy_eV": -0.34, "lengths_Å": {"H79–N106": 1.02, "Ta81–Si55": 2.94, "Si55–H79": 2.71, "Ta81–N106": 2.35}, "bonded_neighbours_Å": {"Si55": "Si47 2.41, Si54 2.41, Si42 2.43, Ta81 2.94", "H79": "N106 1.02", "Ta81": "N86 1.77, N97 1.98, N115 2.04, N106 2.35, Si55 2.94", "N106": "H79 1.02, C107 1.47, C105 1.48, Ta81 2.35"}, "hirshfeld_charges_e": {"Si55": -0.1, "H79": 0.1, "N106": -0.12}, "gap_eV": {"r²SCAN+rVV10": 1.67, "HSE06-D3(BJ)": 2.1}, "dipole_e_Å": 0.71}, {"state": "the surface after the step", "is": "a minimum", "lengths_Å": {"Ta81–Si55": 2.68}, "stiff_vibrations_per_cm": [2145], "bonded_neighbours_Å": {"Si55": "Si42 2.37, Si47 2.38, Si54 2.42, Ta81 2.68", "Ta81": "N86 1.77, N115 1.96, N97 1.99, Si55 2.68"}, "hirshfeld_charges_e": {"Si55": -0.11}, "gap_eV": {"r²SCAN+rVV10": 1.69, "HSE06-D3(BJ)": 2.12}, "band_edges_from_the_vacuum_eV": {"r²SCAN+rVV10": {"highest_filled": -4.49, "lowest_empty": -2.8}, "HSE06-D3(BJ)": {"highest_filled": -4.76, "lowest_empty": -2.64}}, "dipole_e_Å": 0.54}, {"state": "the leaving gas", "is": "a molecule of C₂H₇N", "lengths_Å": {"H79–N106": 1.01}, "bonded_neighbours_Å": {"H79": "N106 1.01", "N106": "H79 1.01, C107 1.45, C105 1.45"}, "hirshfeld_charges_e": {"H79": 0.1, "N106": -0.17}, "homo_lumo_gap_eV": {"r²SCAN+rVV10": 5.13, "HSE06-D3(BJ)": 5.61}}]}, "structures": {"about": "Positions in Å of the reacting groups and the atoms that hold them, with the vacuum along +z. The slab is periodic in its plane, so two bonded atoms may be printed a cell apart. The minima and saddles are r²SCAN+rVV10's.", "the path's start": "Si42 6.88 9.44 13.73; Si47 9.59 12.14 13.73; Si54 10.38 8.64 14.92; Si55 8.68 10.35 14.96; H79 8.35 10.70 16.38; Ta81 8.45 11.12 19.72; C82 8.12 7.41 21.25; C83 7.92 7.95 19.83; C84 8.92 7.28 18.87; C85 6.49 7.64 19.37; N86 8.13 9.37 19.81; H87 9.14 7.64 21.60; H88 7.98 6.33 21.28; H89 7.41 7.88 21.93; H90 8.76 6.19 18.85; H91 9.94 7.47 19.20; H92 8.79 7.67 17.86; H93 6.33 8.03 18.35; H94 6.30 6.56 19.36; H95 5.76 8.12 20.03; C96 11.16 10.51 18.37; N97 10.34 11.42 19.13; C98 11.04 12.64 19.47; H99 12.11 10.29 18.89; H100 10.63 9.57 18.21; H101 11.41 10.93 17.39; H102 10.41 13.32 20.05; H103 11.38 13.18 18.57; H104 11.94 12.43 20.08; C105 7.59 13.20 17.77; N106 7.21 11.94 18.38; C107 5.97 11.43 17.84; H108 8.57 13.54 18.15; H109 6.86 14.00 17.97; H110 7.69 13.11 16.68; H111 5.74 10.46 18.29; H112 5.13 12.11 18.04; H113 6.03 11.30 16.75; C114 8.06 11.31 22.81; N115 8.18 11.94 21.51; C116 7.98 13.38 21.59; H117 8.20 10.23 22.71; H118 8.80 11.70 23.51; H119 7.06 11.49 23.25; H120 7.00 13.63 22.01; H121 8.75 13.86 22.22; H122 8.03 13.84 20.59", "the saddle": "Si42 6.95 9.48 13.76; Si47 9.55 12.08 13.75; Si54 10.33 8.71 14.94; Si55 8.63 10.41 15.17; H79 7.73 11.26 17.00; Ta81 9.05 10.64 19.18; C82 8.33 7.21 21.04; C83 8.29 7.55 19.54; C84 9.33 6.71 18.80; C85 6.90 7.27 18.98; N86 8.59 8.95 19.37; H87 9.30 7.48 21.46; H88 8.17 6.14 21.19; H89 7.55 7.75 21.58; H90 9.07 5.65 18.85; H91 10.32 6.84 19.25; H92 9.39 7.01 17.75; H93 6.87 7.50 17.92; H94 6.64 6.21 19.11; H95 6.15 7.88 19.49; C96 11.98 9.65 18.80; N97 10.99 10.70 18.87; C98 11.59 12.02 18.79; H99 12.71 9.74 19.62; H100 11.50 8.67 18.86; H101 12.54 9.70 17.85; H102 10.83 12.81 18.71; H103 12.22 12.11 17.89; H104 12.21 12.24 19.67; C105 7.85 13.13 17.86; N106 7.54 11.69 17.96; C107 6.14 11.43 18.34; H108 8.84 13.25 17.42; H109 7.82 13.60 18.85; H110 7.13 13.64 17.21; H111 5.94 10.36 18.24; H112 5.97 11.73 19.38; H113 5.45 11.98 17.69; C114 7.75 10.92 21.96; N115 8.59 11.48 20.91; C116 9.20 12.73 21.35; H117 7.28 10.01 21.61; H118 8.35 10.69 22.86; H119 6.97 11.64 22.25; H120 8.43 13.47 21.61; H121 9.82 12.58 22.24; H122 9.83 13.16 20.57", "the path's end": "Si42 6.97 9.48 13.83; Si47 9.55 12.07 13.80; Si54 10.39 8.65 14.95; Si55 8.71 10.36 15.27; H79 6.67 11.60 16.55; Ta81 8.66 10.44 18.21; C82 8.58 7.45 20.56; C83 8.28 7.39 19.06; C84 9.34 6.49 18.40; C85 6.88 6.81 18.84; N86 8.35 8.72 18.49; H87 9.50 8.00 20.74; H88 8.69 6.43 20.95; H89 7.77 7.94 21.11; H90 9.15 5.44 18.65; H91 10.34 6.75 18.75; H92 9.32 6.60 17.31; H93 6.66 6.69 17.78; H94 6.79 5.83 19.32; H95 6.12 7.47 19.27; C96 11.62 9.59 18.73; N97 10.62 10.59 18.39; C98 11.20 11.92 18.44; H99 12.00 9.76 19.75; H100 11.18 8.60 18.67; H101 12.47 9.64 18.04; H102 10.48 12.69 18.15; H103 12.05 12.01 17.74; H104 11.57 12.16 19.45; C105 7.53 13.15 17.54; N106 6.89 11.82 17.52; C107 5.63 11.81 18.29; H108 8.39 13.14 16.86; H109 7.86 13.37 18.56; H110 6.86 13.95 17.22; H111 5.21 10.80 18.28; H112 5.84 12.10 19.32; H113 4.90 12.51 17.86; C114 7.16 10.57 20.91; N115 8.12 11.19 20.03; C116 8.76 12.29 20.72; H117 6.62 9.77 20.40; H118 7.64 10.14 21.80; H119 6.41 11.30 21.28; H120 8.03 13.03 21.08; H121 9.31 11.94 21.61; H122 9.48 12.82 20.09"}, "notes_on_the_results": {"doubts": ["Another proposed path, which might be lower, came to nothing in DFT. The path has a hump, at which no saddle was found.", "At the saddle none of the step's own bonds is clearly forming or breaking: each is either well beyond a bond's length or little changed by the unstable mode, in which H113 moves most. So it's either a very loose saddle or that of another motion on the way, such as a group's turning. Values that rest on it are this path's, and a better path may lie lower."]}, "run_times": ["search for the step's paths with the learned potential PET-MAD and D3(BJ) (122 atoms): 5,260 s on 16 vCPUs (AMD EPYC).", "first guesses at the step's saddles with the learned potential PET-MAD and D3(BJ) (122 atoms): 373 s on 16 vCPUs (Intel Xeon).", "searches for saddles and their ends with a learned potential, and not DFT, 3 runs (122 atoms): 25 to 144 s each on one shared H100.", "relaxations with a learned potential, and not DFT, 2 runs (112 to 122 atoms): 36 to 43 s each on one shared H100.", "checks of the proposed structures with the learned potential PET-MAD and D3(BJ), 2 runs (122 atoms): 64 to 270 s each on 8 vCPUs (AMD EPYC, Intel Xeon).", "search for the lowest product with the learned potential PET-MAD and D3(BJ) (122 atoms): 451 s on 16 vCPUs (Intel Xeon).", "single points of a molecule or a capped cluster in HSE06-D3(BJ), ωB97M-V, r²SCAN+rVV10, in a triple-zeta basis, in PySCF, 2 runs (10 to 14 atoms): 27 to 81 s each on 8 vCPUs (AMD EPYC).", "single points of a molecule or a capped cluster in HSE06-D3(BJ), ωB97M-V, r²SCAN+rVV10, in a triple-zeta basis, in PySCF (42 atoms): 744 s on 16 vCPUs (AMD EPYC)."]}